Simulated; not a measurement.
{"formula": "Ta5Ga3B", "space_group": "P6_3/mcm", "property": "electric field gradients and quadrupole couplings", "method": {"name": "r²SCAN", "program": "dft", "known_error": "In our tests on 74 crystals, 83 quadrupole couplings of various elements lay typically 10% from the measured ones, and within 25% four times in five, though small ones can be far off."}, "notes": ["The gradients are for atoms at rest. Vzz is the tensor's principal value of largest size. A coupling is the size of eQVzz/h, for the isotope's tabulated quadrupole moment Q (Stone, IAEA, INDC(NDS)-0833, 2021). A site's number counts its element's sites in the structure's order.", "Spin–orbit coupling is left out, which can move the gradients at and beside Ta. In our tests it moved some heavy elements' by next to nothing, and Bi's in Bi₂Se₃ by over half."], "caution": "Some of these results are doubtful; see the notes after them.", "values": {"sites": {"Ta1": {"Vzz_1e21_V_per_m2": -18.9, "asymmetry": 0.0, "isotope": "181Ta", "quadrupole_coupling_size_MHz": 1452, "highest_NQR_line_MHz": 311}, "Ta2": {"Vzz_1e21_V_per_m2": -9.88, "asymmetry": 0.16, "isotope": "181Ta", "quadrupole_coupling_size_MHz": 757, "highest_NQR_line_MHz": 162}, "Ga": {"Vzz_1e21_V_per_m2": -7.49, "asymmetry": 0.72, "Vzz_axis": "at right angles to c", "isotope": "69Ga", "quadrupole_coupling_size_MHz": 30.9, "highest_NQR_line_MHz": 16.7}, "B": {"Vzz_1e21_V_per_m2": 0.58, "asymmetry": 0.0, "isotope": "11B", "quadrupole_coupling_size_MHz": 0.574, "highest_NQR_line_MHz": 0.287}}}, "structure": {"cell": {"a": 7.733, "c": 5.308}, "sites": [["Ta", "4d", "1/3", "2/3", 0], ["Ta", "6g", 0.2431, 0, 0.25], ["Ga", "6g", 0.5982, 0, 0.25], ["B", "2b", 0, 0, 0]], "relaxed_in": "r²SCAN", "starting_structure": "a calculated one from the Materials Project"}, "ground_state": {"method": "r²SCAN", "program": "dft", "energy_above_hull_meV_per_atom": 0, "magnetic_order": "none"}, "notes_on_the_results": {"notes": ["By Löwdin's projections, Ga's p orbital along the axis of Vzz holds 0.95 electrons, and the two across it 0.82 each on average. These counts move charge from anions to cations, so they compare only between sites with like neighbours, and to about 0.03 electron. In our tests an imbalance of under 0.2 electron followed the gradient poorly.", "At Ta1, Ta2 and B, a coarser mesh of k-points may change the gradient by up to a quarter, or by 0.04 × 10²¹ V/m² where it is small."]}, "run_times": {"this_property": ["r²SCAN single point with electric field gradients, 2 runs (18 atoms): 6 s (490 k-points) and 18 s (972 k-points) on 16 vCPUs.", "r²SCAN single point (18 atoms, 490 k-points): 21 s on 16 vCPUs (Intel Xeon).", "Together these used 12 vCPU-minutes."]}}